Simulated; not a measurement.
{"formula": "Na2TlCl3", "space_group": "Pmc2_1", "property": "effective masses", "method": {"name": "r²SCAN+rVV10 without spin–orbit coupling or phonons, as the bare bands' conductivity masses, averaged over each edge's carriers at 300 K", "program": "The DFT code and BoltzTraP2 26.3.1", "known_error": "Without spin–orbit coupling, masses in compounds of Tl, Pb, Bi, Po or At can be far off, and in our tests on two lead chalcogenides were about four times the measured ones or more."}, "notes": ["A carrier's mass is the harmonic mean over directions.", "The distance to the next band is the least at one k-point, among the states within 0.1 eV of the edge.", "Spin–orbit coupling on its heavy atoms can change the masses markedly.", "Coordinates of k are in the reciprocal axes of the conventional cell.", "The remaining notes are on the crystal's structure and ground state.", "Without spin–orbit coupling, the gap in r²SCAN+rVV10 of a halide of Tl or Pb is typically about 10% too narrow.", "With spin–orbit coupling a gap in r²SCAN+rVV10 is usually too narrow, so it needn't be nearer the real one than the gap without."], "values": {"electron_mass_mₑ": 0.76, "electron_masses_by_direction_mₑ": {"along a": 0.36, "along c": 1.2, "along b": 3.2}, "electron_density_of_states_mass_mₑ": 0.97, "effective_density_of_conduction_states_at_300_K_per_cm3": 2.4e+19, "conduction_bottom_at": "zone-boundary point k = (0.5, 0.5, 0)", "distance_to_the_next_conduction_band_eV": 0.79, "hole_mass_mₑ": 1.8, "hole_masses_by_direction_mₑ": {"along c": 1.4, "along a": 1.7, "along b": 2.5}, "hole_density_of_states_mass_mₑ": 1.6, "effective_density_of_valence_states_at_300_K_per_cm3": 5.2e+19, "valence_top_at": "Γ", "distance_to_the_next_valence_band_eV": 0.51}, "structure": {"cell": {"a": 3.857, "b": 11.008, "c": 7.055}, "sites": [["Na", "2a", 0, 0.2154, 0], ["Na", "2b", 0.5, 0.4917, 0.4909], ["Tl", "2a", 0, 0.1433, 0.5034], ["Cl", "2a", 0, 0.3983, 0.7438], ["Cl", "2b", 0.5, 0.0701, 0.8408], ["Cl", "2b", 0.5, 0.3042, 0.2331]], "relaxed_in": "r²SCAN+rVV10", "starting_structure": "a calculated one from the Alexandria database"}, "ground_state": {"method": "r²SCAN+rVV10", "program": "dft", "energy_above_hull_meV_per_atom": 59, "magnetic_order": "none"}, "run_times": {"this_property": ["r²SCAN+rVV10 single point with band energies, 5 runs (12 atoms, 30 k-points): from 11 s (bands at 42 k-points) to 40 s (bands at 320 k-points) on 16 vCPUs (Intel Xeon), summing to 1.8 min.", "BoltzTraP2, band interpolation and Boltzmann transport (12 atoms, 3 bands, 466 irreducible k-points): 4 s on 4 vCPUs (AMD EPYC).", "Together these used 30 vCPU-minutes."]}}